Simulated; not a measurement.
{"formula": "TlSn2VF8", "space_group": "P-1", "property": "relaxed structure and formation energy", "method": {"name": "r²SCAN+U (U = 1 eV on V)", "program": "our DFT code", "known_error": "On oxides and halides with a U in our tests, it missed measured formation enthalpies by 0.03 eV per atom and volumes by 1% on average. Its competing phases and elements may have used any of our builds. Put on one zero, their energies agreed within 0.13 meV per atom in nine of ten, but about one magnetic run in fifty ended in another state."}, "notes": ["DFT took every step of the relaxation. No distortion of lower symmetry was looked for, except any that an order of spins or orbitals brings, so the crystal may be unstable against one.", "The values with spin–orbit coupling rest on a further run, with no atom moved and the spins started along c. All the others leave it out. In our tests on six compounds, our DFT code and VASP differed by 0.01 eV per atom on average in the coupling's effect on the formation energy.", "The hull is built from a list of measured and predicted phases of these elements, in the same method. Most of those were relaxed by a learned potential and then loosely by DFT, which in a few left the potential's cell as it was.", "The energies of the metals with a U, and of O₂, F₂ and Cl₂, each have a shift that is fitted to measured formation enthalpies.", "In our tests on fluorides of Cr and Co, the method favoured the metal's higher valence by about 0.2 eV per metal atom, which bears on the energy above the hull.", "A label such as F1 counts that element's sites, in the structure's order.", "Our list of phases has no other structure of this formula, so none was compared.", "In our tests on five chlorides and bromides, the gap in r²SCAN with a U was up to 1.5 eV too narrow. We have tested no fluoride, whose gap may be several eV too narrow.", "r²SCAN+U can choose the wrong magnetic order, or give one to a crystal that really has none."], "caution": "Some of these results are doubtful; see the notes after them.", "values": {"formation_energy_eV_per_atom": -2.578, "energy_above_hull_meV_per_atom": 46, "band_gap_eV": 1.72, "gap_is_direct": false, "least_direct_gap_eV": 1.79, "density_g_per_cm3": 5.45, "volume_Å3_per_atom": 16.37, "magnetic_order": "ferromagnetic", "kind_of_order_is_decided_in_this_method": false, "net_moment_μB_per_formula_unit": 2.0, "formation_energy_with_spin_orbit_eV_per_atom": -2.557, "band_gap_with_spin_orbit_eV": 1.71, "dimensions_of_bonding": 3, "is_polar": false, "nearest_neighbours_Å": {"V–F": 1.92, "Sn–F": 2.04, "Tl–F": 2.72}, "neighbours": {"Tl": "8 F at 2.72 to 3.18 Å", "Sn": "5 F (4 at 2.04 to 2.32 and 1 at 2.75 Å) [1 more F at 3.14 Å]", "V": "6 F (2 at 1.92, 2 at 1.93 and 2 at 2.04 Å) [VF₆ octahedron]", "F1 and F2": "1 V at 1.92 to 1.93 Å, 1 Sn at 2.30 to 2.32 Å (V–F–Sn 139 to 148°) and 1 Tl at 2.91 to 3.13 Å", "F3": "1 V at 2.04 Å and 2 Sn at 2.13 and 2.75 Å", "F4": "1 Sn at 2.04 Å and 2 Tl at 2.72 and 3.18 Å"}, "shortest_distances_of_other_pairs_Å": {"Tl–Sn": 3.56, "Sn–Sn": 3.87, "Sn–V": 3.94}, "lowest_mixture_of_other_formulas": [{"formula": "TlVF4", "space_group": "C2/c", "share_of_atoms": 0.5, "formation_energy_eV_per_atom": -2.828, "structure_is_by_analogy": true}, {"formula": "SnF2", "space_group": "Pbcn", "share_of_atoms": 0.5, "formation_energy_eV_per_atom": -2.42, "structure_is_from": "our own calculations"}], "energy_above_that_mixture_meV_per_atom": 46, "lower_form_from_a_second_start": {"space_group": "P-1", "cell": {"a": 5.053, "b": 6.374, "c": 7.452, "alpha": 70.56, "beta": 63.59, "gamma": 82.9}, "sites": [["Tl", "1a", 0, 0, 0], ["Sn", "2i", 0.5188, 0.5549, 0.7451], ["V", "1b", 0, 0, 0.5], ["F", "2i", 0.3602, 1.1405, 0.2369], ["F", "2i", 0.2311, 0.8268, 0.6406], ["F", "2i", 0.0481, 0.2457, 0.5761], ["F", "2i", 0.2199, 0.5619, 0.0609]]}}, "structure": {"cell": {"a": 4.818, "b": 5.044, "c": 8.198, "alpha": 81.06, "beta": 87.14, "gamma": 91.22}, "sites": [["Tl", "1a", 0, 0, 0], ["Sn", "2i", 0.4707, 0.4514, 0.7393], ["V", "1b", 0, 0, 0.5], ["F", "2i", 0.1925, 0.8407, 0.3309], ["F", "2i", 0.2425, 0.8449, 0.6668], ["F", "2i", 0.2702, 0.3226, 0.453], ["F", "2i", 0.2478, 0.4242, 0.1083]], "relaxed_in": "r²SCAN+U (U = 1 eV on V)", "before_relaxation": {"source": "a calculated one from the Alexandria database", "space_group": "P-1", "cell": {"a": 5.132, "b": 5.31, "c": 8.002, "alpha": 83.61, "beta": 86.81, "gamma": 88.95}, "sites": [["Tl", "1a", 0, 0, 0], ["Sn", "2i", 0.4876, 0.4867, 0.7396], ["V", "1b", 0, 0, 0.5], ["F", "2i", 0.1804, 0.8113, 0.3271], ["F", "2i", 0.2325, 0.8572, 0.6791], ["F", "2i", 0.2539, 0.2868, 0.4435], ["F", "2i", 0.2819, 0.3856, 0.0797]]}}, "notes_on_the_results": {"notes": ["The lowest orders that were compared lie within 1 meV per magnetic atom of each other, so in this method the crystal would order only below about 10 K, if at all, unless other pairs of spins couple more strongly.", "Through its 8 F, Tl shares edges with 2 Tl, 2 Sn and 2 V, and corners with 4 Sn. Through its 5 F, Sn shares edges with 1 Tl and 1 Sn, and corners with 2 Tl and 4 V. Through its 6 F, V shares edges with 2 Tl, and corners with 8 Sn.", "Started from a learned potential's guess instead, DFT relaxes the crystal into another form, with space group P-1 and 16.89 Å³ per atom, which is 23 meV per atom lower, and which the energy above the hull doesn't count. That form is ferromagnetic, with moments of up to 1.52 μB within atomic spheres.", "Neighbours in that form: Tl has 10 F at 2.84 to 3.40 Å. Sn has 5 F at 2.17 to 2.48 Å. V has 6 F (2 at 1.91, 2 at 1.92 and 2 at 2.00 Å) [VF₆ octahedron, angles 82 to 98°]. F1 has 1 V at 2.00 Å, 1 Sn at 2.17 Å (V–F–Sn 109°) and 2 Tl at 3.10 and 3.40 Å. F2 and F3 have 1 V at 1.91 to 1.92 Å, 1 Sn at 2.28 to 2.48 Å (V–F–Sn 101 to 162°) and 1 Tl at 2.93 to 2.94 Å. F4 has 2 Sn at 2.17 and 2.26 Å (106° apart) and 1 Tl at 2.84 Å. The shortest Sn–V distance is 3.41 Å, Sn–Sn 3.55 Å, Tl–V 3.73 Å and Tl–Sn 3.98 Å.", "The other values and the later notes are of the crystal, and not of that form.", "The formation energy is relative to hcp Tl, grey Sn, V's fitted energy and F₂'s fitted energy.", "The SnF₂ in the mixture lies 4 meV per atom below a measured form, which is in space group C2/c (COD 1523455).", "The magnetic order is undecided, since the lowest states are too close to rank with confidence.", "The gap depends on the order: in r²SCAN+U and on the same k-points, another state, with opposed spins and no net moment, has a gap that is 0.10 eV wider.", "Occupations of the d shells' natural orbitals, out of 1 for each spin, with U = 1 eV on V: V, majority 0.99 × 2, 0.23, 0.16, 0.12 and minority 0.19, 0.15, 0.09, 0.06 × 2.", "The electrons with a U may settle in several states, and this is the lowest that a search found in this cell.", "The band gap is indirect, from the zone-boundary point k = (0, 0.5, 0) to the zone-boundary point k = (0, 0, 0.5). Both edges of the gap belong to the majority spin. The least direct gap within one spin lies at a point near k = (0.06, 0.37, −0.3). Here k is in the reciprocal axes of the conventional cell."]}, "run_times": {"relaxation_and_ground_state": ["The learned potential PET-OMat, first guess at the structure, which DFT may not use (12 atoms): 11 s on 4 vCPUs (Intel Xeon).", "Our DFT code, r²SCAN+U single point, 16 runs (12 atoms): from 12 s (36 k-points, spin-polarised, light settings) to 32 s (45 k-points, spin-polarised) on 4 vCPUs (Intel Xeon), summing to 5.1 min.", "Our DFT code, r²SCAN+U single point, 23 runs (spin-polarised): from 5 s (24 atoms, 18 k-points, light settings) to 19 s (24 atoms, 48 k-points, light settings) on 16 vCPUs, summing to 4.3 min.", "Our DFT code, r²SCAN+U search for the lowest filling of the orbitals, 4 runs (12 atoms, spin-polarised, light settings): from 15 s (12 k-points) to 3.9 min (18 k-points) on 4 vCPUs (Intel Xeon), summing to 5.3 min.", "Our DFT code, r²SCAN+U relaxation, 12 runs (spin-polarised): from 8 s (12 atoms, 45 k-points, 2 steps) to 69 s (24 atoms, 112 k-points, 2 steps) on 16 vCPUs, summing to 6.0 min.", "Our DFT code, r²SCAN+U single point with band energies, 3 runs (12 atoms, 224 k-points, spin-polarised): from 15 s (bands at 44 k-points) to 17 s (bands at 15 k-points) on 16 vCPUs, summing to 48 s.", "Our DFT code, r²SCAN+U single point with band energies (12 atoms, 36 k-points, bands at 20 k-points, spin-polarised): 22 s on 4 vCPUs (Intel Xeon).", "Our DFT code, r²SCAN+U+SOC single point with band energies (12 atoms, 36 k-points, bands at 20 k-points): 22 s on 16 vCPUs (Intel Xeon).", "Together these used 3.8 vCPU-hours."]}}